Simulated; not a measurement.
{"formula": "NH4ZnBP2O8", "space_group": "P-1", "property": "lattice thermal conductivity", "of": {"temperature_K": 300}, "method": {"name": "the phonons' Boltzmann equation with three-phonon, four-phonon and isotope scattering, and wave-like tunnelling between branches, on forces from r²SCAN", "program": "The DFT code, phono3py 4.13 and FourPhonon 1.3, with our own scripts for the force constants", "known_error": "In our tests near 300 K, some in PBEsol, crystals that were too anharmonic for this method or had imaginary modes came out at 0.3 to 4 times the measured value."}, "notes": ["The crystal is taken as perfectly ordered, and any mixing of its elements on one kind of site, as in a solid solution, would usually lower the conductivity, and greatly if their masses differ widely.", "An element's sites are numbered in the order in which the structure lists them.", "Wavevectors q are in the reciprocal axes of the conventional cell.", "The remaining notes are on the crystal's structure and ground state.", "The gap in r²SCAN is typically 20 to 30% too narrow, by our tests."], "caution": "Some of these results are doubtful; see the notes after them.", "values": {"conductivity_W_per_m_K": null}, "structure": {"cell": {"a": 7.424, "b": 7.671, "c": 7.788, "alpha": 61.31, "beta": 77.01, "gamma": 64.89}, "sites": [["N", "2i", 0.2332, 0.3847, 0.2566], ["H", "2i", 0.1043, 0.5047, 0.2644], ["H", "2i", 0.2281, 0.3497, 0.1463], ["H", "2i", 0.2516, 0.248, 0.3861], ["H", "2i", 0.3506, 0.4342, 0.2301], ["Zn", "2i", 0.3076, 0.7479, 0.5458], ["B", "2i", 0.1962, 0.0826, 0.9992], ["P", "2i", 0.0382, 0.089, 0.7004], ["P", "2i", 0.4732, 0.2724, 0.8338], ["O", "2i", 0.0545, 0.084, 0.1661], ["O", "2i", 0.0818, 0.1748, 0.825], ["O", "2i", 0.1099, 0.7164, 0.4498], ["O", "2i", 0.2277, 0.9889, 0.6034], ["O", "2i", 0.2907, 0.2293, 0.9701], ["O", "2i", 0.3396, 0.8678, 0.0353], ["O", "2i", 0.4407, 0.5024, 0.7791], ["O", "2i", 0.4919, 0.2208, 0.6652]], "relaxed_in": "r²SCAN", "starting_structure": "a calculated one from the Materials Project"}, "ground_state": {"method": "r²SCAN", "program": "dft", "energy_above_hull_meV_per_atom": 0, "magnetic_order": "none"}, "notes_on_the_results": {"notes": ["The conductivity isn't settled, since the calculation gives its phonons a mean width of 18.3% of their frequencies, counting none as over 100%, which is too wide for the method, whose limit is 8%. That width may be the method's error, since the crystal has stiff bonds, with phonons up to 3431 cm⁻¹, and where such bonds swing, as in a molecular ion, this method can overstate four-phonon scattering. Without four-phonon scattering, whose calculated rates are unsure once they are so high, the mean width would be 2.4%. The fitted force constants give no imaginary phonon.", "The solution itself came to 1.96 W/(m K), as a mean over directions. That and the figures below may be far off, and count as no values. In our tests, crystals that were too anharmonic mostly came out at 0.4 to 0.9 times their measured conductivities, but CuI at 4 times. The force constants were fitted to the forces in 142 randomly displaced supercells, with Born charges found by perturbation theory with r²SCAN.", "By direction, the solution came to 2.23 W/(m K) along a, 1.69 along b and 1.73 along c, and its principal values are 1.51, 2.12 and 2.25. The lowest lies 32° from b.", "The heat capacity is 2.09 MJ/(m³ K). In displacements as large as classical thermal motion's, the cubic forces are 14% of the harmonic ones. The strongest bonds set that figure, which says little of a loosely held atom. Over all the modes, most of which carry little heat, the phonons' widths are on average 18.3% of their frequencies, and would be 2.4% without four-phonon scattering. Four-phonon collisions make 45% of the scattering of those that carry the heat.", "Half of the heat is carried by phonons below 47 cm⁻¹, and nine tenths below 267, in a spectrum that reaches 3431 and whose widest gap runs from 1741 to 3162. Half is carried by free paths of over 13 nm, in modes that hold 0.62% of the heat capacity. Half is carried by phonons that are faster than 2.9 km/s, and half by those that live longer than 4.2 ps. These medians follow whichever modes still carry the heat, so more scattering can raise them.", "By frequency, in steps of 100 cm⁻¹ from zero, the shares of the heat are 82, 7, 3, 0, 1, 2 and 3%, with 4% above 700. By branch, counted from the lowest at each wavevector, the first 6 carry 30, 34, 16, 1, 1 and 0%, and the other 96 together 18%.", "These are the 8 modes with the largest shares of the heat on this mesh of 175 wavevectors, each with its number of equivalent wavevectors, its frequency, speed and lifetime, and their joint share: branch 3 at q = (1/7, 0, 0), ×2, 36 cm⁻¹, 5.4 km/s, 8.7 ps, 4.7%; branch 2 at q = (1/7, 0, 0), ×2, 29 cm⁻¹, 4.2 km/s, 13 ps, 4.2%; branch 2 at q = (0, 1/5, 0), ×2, 30 cm⁻¹, 3.5 km/s, 11 ps, 3.3%; branch 1 at q = (0, 1/5, 1/5), ×2, 22 cm⁻¹, 2.2 km/s, 26 ps, 3.2%; branch 1 at q = (1/7, 0, 0), ×2, 19 cm⁻¹, 3.5 km/s, 13 ps, 3.0%; branch 1 at q = (0, 1/5, 0), ×2, 27 cm⁻¹, 2.7 km/s, 15 ps, 2.7%; branch 3 at q = (1/7, 1/5, 0), ×2, 56 cm⁻¹, 4.7 km/s, 4.5 ps, 2.5%; branch 2 at q = (0, 0, 1/5), ×2, 39 cm⁻¹, 4.0 km/s, 5.8 ps, 2.5%. The modes nearest Γ also stand for the longer waves that the mesh misses, so their shares, and those of the lowest frequencies, depend on the mesh. The four-phonon rates are sampled at random, so the lifetime and share of a mode that is scattered mostly that way can be far off.", "It would be 67% higher without four-phonon scattering, 1% higher with one isotope of each element, and the same by relaxation times. Tunnelling between modes gives 49% of it, or 0.97 W/(m K), which is left out of the shares of the heat above. Our own correction for the longest sound waves, which phono3py's mesh samples poorly, gives 10% of the conductivity. In grains of 100 nm, whose walls scatter every phonon, it is 1.80 W/(m K), or 92% as much. That includes 0.97 W/(m K) of tunnelling, which was calculated again with the walls' scattering added to the modes' widths. Of the heat in those grains, tunnelling aside, half is carried below 50 cm⁻¹ and nine tenths below 498, and the lowest three branches carry 76%. With tunnelling, the conductivity within such a grain is 2.03 W/(m K) along a, 1.53 along b and 1.59 along c. Tunnelling isn't calculated again for the mean values without four-phonon scattering and with one isotope of each element, but is held at 0.97 W/(m K).", "By the fitted force constants, the lowest optical mode at Γ is 83 cm⁻¹, with 66% of its kinetic energy on O (18% on O5 and 17% on O7) and 16% on Zn; and the lowest mode of the waves that double the cell, at q = (0, 1/2, 1/2), is 42 cm⁻¹, moving the atoms mostly along a, with 45% of its kinetic energy on O, 22% on P (11% on P1 and 11% on P2) and 20% on Zn. A mode can be low because its atoms are heavy, so these shares needn't show which atom is held most loosely.", "At 300 K its phonons are strongly damped. Heat then also shifts their frequencies, which is left out, and can change the value by a third or more. The widths and the four-phonon share may be too high, and the conductivity too low, since the crystal has stiff bonds, with phonons up to 3431 cm⁻¹, and where such bonds swing, as in a molecular ion, this method can overstate four-phonon scattering. Hydrogen's zero-point motion is large, and its effect on the force constants is left out. In our test, r²SCAN gave LiH 1.5 times its measured conductivity, and NaH 3 times a pressed pellet's.", "A separate calculation of its harmonic spectrum, by frozen waves, found no imaginary mode at its own wavevectors."]}, "run_times": {"this_property": ["Drawing of randomly displaced supercells: 10 s on 4 vCPUs (Intel Xeon).", "r²SCAN single point, 136 runs: from 5 s (102 atoms, 4 k-points) to 29 s (170 atoms, 2×2×2 k-mesh) on 16 vCPUs, summing to 21 min.", "r²SCAN single point, 10 runs (102 atoms, 2 k-points): 13 to 24 s each on 4 vCPUs, summing to 3.1 min.", "r²SCAN DFPT permittivity and Born charges with their ground state (34 atoms, 3×3×3 k-mesh, further k-points of its own for the field's response): 20 s on 16 vCPUs (AMD EPYC).", "phono3py and FourPhonon, phonon Boltzmann transport with three-phonon scattering and randomly sampled four-phonon processes, after a fit of force constants to given forces (34 atoms, 175 three-phonon q-points): 36 min on 32 vCPUs (Intel Xeon).", "Together these used 25 vCPU-hours."]}}